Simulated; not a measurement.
{"formula": "Fe2TiGe", "space_group": "Fm-3m", "property": "Bader charges", "method": {"name": "r²SCAN, with Bader's analysis of the density", "program": "our DFT code", "known_error": "In our tests on over 100 crystals, our DFT code's and VASP's mean charges of an element differed by 0.01 e in the median, and by about 0.3 e at most, in perchlorates, where our DFT code's match a calculation with all the electrons."}, "notes": ["A Bader charge is not an oxidation state: in a salt it's usually smaller, and in an alloy it also counts how the atoms share the space.", "Our own script averages the atoms' charges, and gives any maximum of the density on a bond between two like atoms of a non-metal or metalloid to those atoms.", "The remaining notes are on the crystal's structure and ground state.", "r²SCAN puts the magnetic metals Cr, Fe and Co too low in energy beside many of their compounds, so one that has been made can seem unstable, most of all where that element is among its competing phases.", "In an intermetallic compound, boride, carbide or silicide of a transition metal, the gap in r²SCAN can be too wide as well as too narrow."], "structure": {"cell": {"a": 5.735}, "sites": [["Fe", "8c", 0.25, 0.25, 0.25], ["Ti", "4a", 0, 0, 0], ["Ge", "4b", 0.5, 0.5, 0.5]], "relaxed_in": "r²SCAN", "starting_structure": "a calculated one from the Open Quantum Materials Database"}, "values": {"mean_charges_e": {"Fe": -0.47, "Ti": 1.32, "Ge": -0.37}, "mean_basin_volumes_Å3": {"Fe": 12.2, "Ti": 8.8, "Ge": 13.9}}, "ground_state": {"method": "r²SCAN", "program": "our DFT code", "energy_above_hull_meV_per_atom": 95, "magnetic_order": "none"}, "run_times": {"this_property": ["Our DFT code, r²SCAN single point with Bader charges (4 atoms, 9×9×9 k-mesh): 4 s on 4 vCPUs (AMD EPYC)."]}}